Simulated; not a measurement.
{"formula": "LaInS3", "space_group": "Pnma", "property": "point defect", "of": {"defect": "Sn on In's site"}, "method": {"name": "r²SCAN supercell at one k-point, searched from several starting structures in PBEsol, corrected for its size, and set against HSE06's band edges", "program": "VASP 6.6.1, with our DFT code for the band edges and the permittivity, and pydefect 0.10.1 for the correction"}, "notes": ["Charges from +1 to −1 were calculated, in a supercell of 80 atoms whose images lie 11.4 Å apart. There, at one mean-value k-point, away from Γ, VASP relaxed eleven defect structures with PBEsol, and then, with r²SCAN, the best at each charge that the defect held. A relaxation stops, often at its first step in the second functional, once it is predicted to gain under 4 meV more in the first or 8 meV in the second, and that gain is counted. One that runs out of steps may have up to 50 meV left. The size correction (after Kumagai and Oba) uses a static permittivity of 24 to 25 by axis.", "Only the nearest neighbours are listed, so longer bonds may be left out.", "The remaining notes are on the crystal's structure and ground state.", "The gap in r²SCAN is typically 20 to 30% too narrow, by our tests."], "caution": "Some of these results are doubtful; see the notes after them.", "values": {"host_band_gap_eV": 1.79, "stable_charges": null, "transition_levels": [{"charges": "+1/0", "above_valence_band_eV": null, "below_conduction_band_eV": null}, {"charges": "0/-1", "above_valence_band_eV": null, "below_conduction_band_eV": null}], "formation_energy_with_fermi_level_at_valence_band_top_eV": {"+1": -0.89, "0": null, "-1": 2.04}, "formation_energy_with_fermi_level_in_mid_gap_eV": null, "growth_for_these_energies": {"favours_the_defect": "most", "chemical_potentials_from_elements_at_0_K_eV": {"Sn": -0.35, "In": -0.99}, "in_equilibrium_with": ["the phases into which the crystal would decompose, in its place", "solid La₃In₅S₁₂ from Alexandria", "solid La₃InS₆ from the Materials Project", "solid SnS from the Materials Project", "solid La₂SnS₅ from the Materials Project"]}, "unpaired_electrons": {"+1": 0, "0": 1, "-1": 0}}, "structure": {"cell": {"a": 8.061, "b": 4.034, "c": 13.656}, "sites": [["La", "4c", 0.0942, 0.25, 0.1692], ["In", "4c", 0.3387, 0.25, 0.9414], ["S", "4c", 0.1824, 0.25, 0.783], ["S", "4c", 0.3491, 0.25, 0.5118], ["S", "4c", 0.4756, 0.25, 0.1151]], "relaxed_in": "r²SCAN", "starting_structure": "a calculated one from the Open Quantum Materials Database"}, "ground_state": {"method": "r²SCAN", "program": "our DFT code", "energy_above_hull_meV_per_atom": 20, "magnetic_order": "none"}, "notes_on_the_results": {"notes": ["Aligned by the mean electrostatic potential, HSE06's valence-band top lies 0.33 eV below r²SCAN's, and its conduction-band bottom 0.12 eV above r²SCAN's, whose gap is 1.34 eV with the supercell's settings. Unless it is said below, a deep level stays put while those edges move, so its depth changes by that edge's shift.", "The charges' crossing (+1/−1) lies 1.47 eV above the valence-band top.", "At a charge of +1, it has 6 S at 2.46 to 2.64 Å, where In had 6 S at 2.50 to 2.70 Å. At a charge of −1, it has 6 S at 2.60 to 2.84 Å, where In had 6 S at 2.50 to 2.70 Å. At a charge of 0 the defect has the localised electron. 31% of its orbital is on one Sn, with 33% in all on five S nearby. The Sn's 6 bonds to S, of 2.46 to 2.64 Å, lengthen by between 0.07 and 0.15 Å.", "These energies put the crystal 20 meV per atom above its competing phases of other formulas, which is within the functional's error, so it is taken as level with them, which narrows the chemical potentials' range or fixes them.", "The following capture's numbers are only for information, and aren't settled, since the energy of one of its two charges isn't. At a charge of 0 the defect can capture a hole from the valence-band top, which frees 1.32 eV. The atoms then move, by 2.4 amu^½ Å in mass-weighted distance, and give 0.44 eV to phonons, so the emission peaks at 0.89 eV. Of that relaxation, 0.13 eV is the correction for the cell's size, mostly for the ions' polarisation beyond it. The motion and its forces are only those within the cell. By the forces that set off that motion, the phonons' mean energy is 29 meV, and so the Huang–Rhys factor is 15. That makes the band 0.27 eV wide at half its height in the cold, and 0.37 eV at 300 K. The two states' parabolas cross 0.45 eV up, which is the classical barrier to capture without light. Any error in HSE06's gap passes into these energies.", "Much of the conduction-band bottom lies on La, whose 4f levels r²SCAN misplaces, so the defect's levels are less sure than usual.", "At a charge of 0 the electron is loosely trapped. In our tests such ones came out up to 1.1 eV deeper than in HSE06, so that charge's energy and levels aren't settled. That charge may be the lowest in mid-gap, so the energy there isn't settled.", "These numbers aren't settled, and are only for information. The charges that came out stable are +1, 0 and −1. With the Fermi level at the valence-band top, the formation energy came out at 0.43 eV at a charge of 0. A localised carrier's energy is from an orbital of the distorted cell without it, and moves with its band edge from r²SCAN to HSE06. Counted from the valence-band top, the runs put the level (+1/0) at 1.32 eV and the level (0/−1) at 1.61 eV. In mid-gap the formation energy came out at 0.00 eV.", "With the Fermi level less than 0.89 eV above the valence-band top its energy is below zero, so it would form until it had pushed the Fermi level back."], "on_the_method": {"known_error": "Twenty donors' levels were 0.15 eV from measured ones on average, but the seven deeper than 0.1 eV were 0.4 off and the worst 1.4; formation energies were 0.5 eV off for Schottky and Frenkel pairs, nearly all in halides, and a like calculation of neutral oxygen vacancies was 0.8 eV off."}}, "run_times": {"this_property": ["Our DFT code, r²SCAN single point (20 atoms, 24 k-points): 8 s on 4 vCPUs (AMD EPYC 9R45).", "Our DFT code, HSE06 single point with band energies (20 atoms, 32 k-points, bands at 2 k-points): 3.7 min on 32 vCPUs (Intel Xeon).", "Our DFT code, r²SCAN single point with band energies (20 atoms, 48 k-points, bands at 4 k-points): 32 s on 4 vCPUs (Intel Xeon Platinum 8488C).", "Our DFT code, r²SCAN DFPT Γ-point phonons, permittivity and Born charges with their ground state (20 atoms, 36 k-points, further k-points of its own for the field's response): 98 s on 16 vCPUs (AMD EPYC).", "pydefect, finite-size charge corrections, 16 runs: 2 to 4 s each on 4 vCPUs, summing to 41 s.", "Its runs, timed or not, include those on the perfect crystal, and any on an element, but not those behind its hull of competing phases."]}}